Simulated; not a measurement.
{"formula": "Hf2RhGe2", "space_group": "P4/mbm", "property": "electric field gradients and quadrupole couplings", "method": {"name": "r²SCAN", "program": "dft", "known_error": "In our tests on 74 crystals, 83 quadrupole couplings of various elements lay typically 10% from the measured ones, and within 25% four times in five, though small ones can be far off."}, "notes": ["The gradients are for atoms at rest. Vzz is the tensor's principal value of largest size. A coupling is the size of eQVzz/h, for the isotope's tabulated quadrupole moment Q (Stone, IAEA, INDC(NDS)-0833, 2021).", "Spin–orbit coupling is left out, which can move the gradients at and beside Hf. In our tests it moved some heavy elements' by next to nothing, and Bi's in Bi₂Se₃ by over half."], "caution": "Some of these results are doubtful; see the notes after them.", "structure": {"cell": {"a": 6.406, "c": 4.158}, "sites": [["Hf", "4g", 0.1685, 0.6685, 0], ["Rh", "2b", 0, 0, 0.5], ["Ge", "4h", 0.3615, 0.8615, 0.5]], "relaxed_in": "r²SCAN", "starting_structure": "a calculated one from the Alexandria database"}, "values": {"sites": {"Hf": {"Vzz_1e21_V_per_m2": -12.6, "asymmetry": 0.75, "isotope": "177Hf", "quadrupole_coupling_size_MHz": 1026, "highest_NQR_line_MHz": 206}, "Rh": {"Vzz_1e21_V_per_m2": -8.11, "asymmetry": 0.0}, "Ge": {"Vzz_1e21_V_per_m2": 7.13, "asymmetry": 0.4, "Vzz_axis": "at right angles to c (towards a neighbouring Ge)", "isotope": "73Ge", "quadrupole_coupling_size_MHz": 33.8, "highest_NQR_line_MHz": 5.56}}}, "ground_state": {"method": "r²SCAN", "program": "dft", "energy_above_hull_meV_per_atom": 33, "magnetic_order": "none"}, "notes_on_the_results": {"notes": ["By Löwdin's projections, Ge's p orbital along the axis of Vzz holds 0.90 electrons, and the two across it 1.08 each on average. These counts move charge from anions to cations, so they compare only between sites with like neighbours, and to about 0.03 electron. In our tests an imbalance of under 0.2 electron followed the gradient poorly.", "At Hf and Rh, a coarser mesh of k-points may change the gradient by up to a quarter, or by 0.04 × 10²¹ V/m² where it is small."]}, "run_times": {"this_property": ["r²SCAN single point with electric field gradients (10 atoms, 2,268 k-points): 18 s on 16 vCPUs (AMD EPYC).", "r²SCAN single point with electric field gradients (10 atoms, 1,078 k-points): 52 s on 4 vCPUs (Intel Xeon).", "r²SCAN single point (10 atoms, 504 k-points): 43 s on 4 vCPUs (Intel Xeon).", "Together these used 11 vCPU-minutes."]}}